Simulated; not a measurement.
{"formula": "C20H36NiS8", "space_group": "P-1", "property": "spin–orbit splittings at the band edges", "method": {"name": "r²SCAN with spin–orbit coupling", "program": "dft", "known_error": "In our tests on 11 semiconductors with no atom heavier than tellurium, r²SCAN's split-off energies were typically 5% under the measured ones (in Carrier and Wei, arXiv:cond-mat/0403409), while its gaps are usually too narrow, and its spin splittings have had only one test against measurement (Sakano et al., arXiv:1205.3005)."}, "notes": ["The bands, and so the gap, were made self-consistent with spin–orbit coupling, with no atom moved.", "The crystal has an inversion, which with time reversal keeps every level twofold, so no band's spins are split.", "Coordinates of k are in the reciprocal axes of the conventional cell."], "caution": "The crystal's structure or ground state is in some doubt; see the notes after the results.", "values": {"r²SCAN_gap_without_the_coupling_eV": 0.53, "r²SCAN_gap_with_the_coupling_eV": 0.53, "valence_top_at": "zone-boundary point k = (0, 0.5, −0.5)", "conduction_bottom_at": "near k = (−0.5, 0.06, 0.5)", "valence_spin_splitting_meV": 0, "valence_spin_splitting_coefficient_α_eV_Å": 0, "conduction_spin_splitting_meV": 0, "conduction_spin_splitting_coefficient_α_eV_Å": 0}, "structure": {"cell": {"a": 5.493, "b": 8.552, "c": 14.576, "alpha": 101.31, "beta": 91.88, "gamma": 98.75}, "sites": [["Ni", "1a", 0, 0, 0], ["C", "2i", 0.0413, 0.0129, 0.7937], ["C", "2i", 0.0917, 0.5309, 0.8692], ["C", "2i", 0.1204, 0.5697, 0.1967], ["C", "2i", 0.2534, 0.1167, 0.8371], ["C", "2i", 0.2484, 0.6448, 0.4391], ["C", "2i", 0.2795, 0.6212, 0.8158], ["C", "2i", 0.2973, 0.168, 0.3458], ["C", "2i", 0.3106, 0.6619, 0.1452], ["C", "2i", 0.3616, 0.6775, 0.5389], ["C", "2i", 0.3952, 0.2046, 0.4477], ["H", "2i", 0.0201, 0.617, 0.9234], ["H", "2i", 0.0466, 0.6544, 0.2509], ["H", "2i", 0.0808, 0.5545, 0.4286], ["H", "2i", 0.1796, 0.4514, 0.9056], ["H", "2i", 0.1962, 0.7063, 0.7826], ["H", "2i", 0.2091, 0.4897, 0.2324], ["H", "2i", 0.2004, 0.7549, 0.4209], ["H", "2i", 0.2264, 0.7386, 0.1059], ["H", "2i", 0.2329, 0.7277, 0.5879], ["H", "2i", 0.2557, 0.2767, 0.3239], ["H", "2i", 0.26, 0.2548, 0.4937], ["H", "2i", 0.3507, 0.5369, 0.7607], ["H", "2i", 0.3781, 0.6008, 0.3887], ["H", "2i", 0.393, 0.5645, 0.5583], ["H", "2i", 0.435, 0.6903, 0.8621], ["H", "2i", 0.4037, 0.5796, 0.0966], ["H", "2i", 0.4332, 0.1183, 0.3003], ["H", "2i", 0.4252, 0.0924, 0.4686], ["S", "2i", 0.0179, 0.019, 0.3274], ["S", "2i", 0.1569, 0.0797, 0.1385], ["S", "2i", 0.3026, 0.146, 0.9559], ["S", "2i", 0.4603, 0.2096, 0.7689]], "relaxed_in": "r²SCAN+rVV10", "starting_structure": "a measured one from the Crystallography Open Database"}, "ground_state": {"method": "r²SCAN+rVV10", "program": "dft", "energy_above_hull_meV_per_atom": 78, "magnetic_order": "none"}, "notes_on_the_results": {"notes": ["Without the coupling, neither edge is a threefold level that lies clear of the other bands, so no split-off energy is given.", "The remaining notes are on the crystal's structure and ground state.", "Its volume ends 5% smaller than in the measured structure from which it began. The calculation leaves out thermal and zero-point expansion.", "In our tests on crystals of molecules, so narrow a gap in r²SCAN+rVV10 was typically 40 to 50% narrower than HSE06's."]}, "run_times": {"this_property": ["r²SCAN single point, 2 runs (65 atoms): 15 s (24 k-points) and 44 s (80 k-points) on 16 vCPUs (Intel Xeon).", "r²SCAN single point with band energies, 3 runs (65 atoms, 36 k-points): from 10 s (bands at 15 k-points) to 40 s (bands at 131 k-points) on 16 vCPUs, summing to 74 s.", "r²SCAN+SOC single point with band energies (65 atoms, 30 k-points, with a search for the band edges over many further k-points): 36 s on 16 vCPUs (AMD EPYC).", "Together these used 45 vCPU-minutes."]}}